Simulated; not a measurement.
{"formula": "MgIn3", "space_group": "Pm-3m", "property": "orbital make-up of the electronic states", "method": {"name": "r²SCAN, with Löwdin's projections of the states", "program": "our DFT code", "known_error": "In our tests on 61 crystals, our DFT code and VASP agreed within 0.05 eV on a centre and 1 point on a share nine times in ten, but another choice of orbitals often changes a share by 10 to 60% of itself, and typically moves a centre by 0.1 eV, or by 0.3 for an early metal's d and 0.7 for a metal's p."}, "notes": ["Our DFT code projects the states on free atoms' orbitals, made orthogonal by Löwdin's method, and our own script averages over energy, so counts and shares are approximate.", "A shell's centre is the mean energy of the middle 80% of its filled states, over all its element's atoms, and its marks are the means around their 10% and 90% points. Its count includes its share of the bonds, so a formally empty shell has one too.", "Energies are from the Fermi level, and states are counted down to −17 eV. A shell may have gaps between its marks, so its centre is a mean and needn't be a level. Weight in a distant band can pull a mark far out, and the centre too.", "Densities of states are of both spins, and are converged to about 5%, except beside narrow peaks and in dips. Those at the Fermi level are averaged over about 0.1 eV, so beside a steep edge they take in its tail.", "The rest of the states lies in shells that aren't named, such as most elements' outer s, or in no orbital, as between the atoms. Most metals' empty p shells aren't projected on, so their neighbours' counts and shares take in part of that weight.", "These states are calculated without spin–orbit coupling, which would split In 5p."], "values": {"filled_shells": {"In 5s": {"electrons_per_atom": 1.3, "centre_eV": -4.96, "lower_mark_eV": -8.6, "upper_mark_eV": -1.0}, "In 5p": {"electrons_per_atom": 2.1, "centre_eV": -3.44, "lower_mark_eV": -7.6, "upper_mark_eV": -0.6}}, "states_at_the_fermi_level_per_eV_per_atom": 0.32, "mean_states_per_eV_per_atom_in_ranges_from_the_fermi_level": {"−1.5 to 0 eV": 0.39, "−0.3 to 0 eV": 0.34, "0 to 0.3 eV": 0.36, "0 to 1.5 eV": 0.42}, "shares_at_the_fermi_level_percent": {"In 5p": 60, "In 5s": 25, "the rest": 15}, "states_at_the_fermi_level_per_eV_per_atom_of_its_element": {"In 5s": 0.11, "In 5p": 0.25}}, "structure": {"cell": {"a": 4.598}, "sites": [["Mg", "1a", 0, 0, 0], ["In", "3c", 0, 0.5, 0.5]], "relaxed_in": "r²SCAN", "starting_structure": "a calculated one from the Materials Project"}, "ground_state": {"method": "r²SCAN", "program": "our DFT code", "energy_above_hull_meV_per_atom": 15, "magnetic_order": "none"}, "notes_on_the_results": {"notes": ["Within 1.5 eV of the Fermi level the density of states, per eV and atom and averaged over about 0.1 eV, is highest (0.54) at the upper end of that range. Within 1.5 eV of the Fermi level it is lowest (0.32) at the Fermi level."]}, "run_times": {"this_property": ["Our DFT code, r²SCAN single point with density of states (4 atoms, 8×8×8 k-mesh, 14×14×14 k-mesh for the density of states): 10 s on 4 vCPUs (AMD EPYC)."]}}